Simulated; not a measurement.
{"formula": "CaMgSiO4", "space_group": "Pnma", "property": "orbital make-up of the electronic states", "method": {"name": "r²SCAN, with Löwdin's projections of the states", "program": "our DFT code", "known_error": "In our tests on 61 crystals, our DFT code and VASP agreed within 0.05 eV on a centre and 1 point on a share nine times in ten, but another choice of orbitals often changes a share by 10 to 60% of itself, and typically moves a centre by 0.1 eV, or by 0.3 for an early metal's d and 0.7 for a metal's p."}, "notes": ["Our DFT code projects the states on free atoms' orbitals, made orthogonal by Löwdin's method, and our own script averages over energy, so counts and shares are approximate.", "A shell's centre is the mean energy of the middle 80% of its filled states, over all its element's atoms, and its marks are the means around their 10% and 90% points. Its count includes its share of the bonds, so a formally empty shell has one too.", "What a shell has below the lowest energy that is counted, as in the 2s bands of N, O and F, is left out, so its count can be short.", "Energies are from the valence-band top, and states are counted down to −12 eV. A shell may have gaps between its marks, so its centre is a mean and needn't be a level. Weight in a distant band can pull a mark far out, and the centre too.", "The shares of the highest filled and the lowest empty state are means over any states that are degenerate with them. Those within 0.3 eV can differ, since a flatter band nearby can outweigh that state.", "The empty d shell of Ca is projected on for the shares, and not for the counts.", "The d shell of Ca is wide enough to take in part of the neighbours' states, so its weight in the filled states can be too high.", "The remaining notes are on the crystal's structure and ground state.", "A crystal with this formula and space group has been made, but this one began from another, predicted structure, and needn't have the same arrangement of atoms.", "The gap in r²SCAN is typically 20 to 30% too narrow, by our tests."], "caution": "Some of these results are doubtful; see the notes after them.", "structure": {"cell": {"a": 9.054, "b": 6.77, "c": 5.167}, "sites": [["Ca", "4c", 0.1449, 0.25, 0.475], ["Mg", "4a", 0, 0, 0], ["Si", "4c", 0.3192, 0.25, 0.9676], ["O", "4c", 0.1384, 0.25, 0.9432], ["O", "4c", 0.3801, 0.25, 0.2664], ["O", "8d", 0.1188, 0.5591, 0.3132]], "relaxed_in": "r²SCAN", "starting_structure": "a calculated one from the Alexandria database"}, "values": {"filled_shells": {"Si 3p": {"electrons_per_atom": 0.9, "centre_eV": -3.62, "lower_mark_eV": -4.4, "upper_mark_eV": -2.1}, "O 2p": {"electrons_per_atom": 5.3, "centre_eV": -2.05, "lower_mark_eV": -4.6, "upper_mark_eV": -0.4}}, "shares_within_0.3_eV_of_the_valence_band_top_percent": {"O 2p": 97, "Ca 3d": 1, "the rest": 2}, "shares_within_0.3_eV_of_the_conduction_band_bottom_percent": {"O 2p": 2, "Ca 3d": 2, "Si 3p": 1, "the rest": 95}, "shares_of_the_highest_filled_state_percent": {"O 2p": 98, "Ca 3d": 1, "the rest": 1}, "shares_of_the_lowest_empty_state_percent": {"Ca 3d": 1, "the rest": 98}}, "ground_state": {"method": "r²SCAN", "program": "our DFT code", "energy_above_hull_meV_per_atom": 45, "magnetic_order": "none"}, "notes_on_the_results": {"notes": ["The rest of the states lies in shells that aren't named, such as most elements' outer s, or in no orbital, as between the atoms. At the conduction-band bottom it is so large that the named shells are a poor description. Most metals' empty p shells aren't projected on, so their neighbours' counts and shares take in part of that weight.", "The remaining notes are on the crystal's structure and ground state.", "The crystal lies 45 meV per atom above another structure of this formula, a measured one (COD 2101344) in space group Pnma too but with its atoms arranged differently."]}, "run_times": {"this_property": ["Our DFT code, r²SCAN single point with density of states, 2 runs (28 atoms, 60 k-points, 528-point k-mesh for the density of states): 36 to 51 s each on 16 vCPUs.", "Of these, the runs added for the analysis of the shells (methods run: r²SCAN) used 9.6 vCPU-minutes.", "Of these, the runs added for the analysis of the band edges (methods run: r²SCAN) used 14 vCPU-minutes.", "A calculation may also rest on runs that weren't added for it."]}}